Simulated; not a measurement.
{"formula": "Rb2Pt(CN)4", "space_group": "Imma", "property": "lattice thermal conductivity", "of": {"temperature_K": 300}, "method": {"name": "the phonons' Boltzmann equation with three-phonon, four-phonon and isotope scattering, and wave-like tunnelling between branches, on forces from r²SCAN", "program": "The DFT code, phono3py 4.13 and FourPhonon 1.3, with our own scripts for the force constants", "known_error": "In our tests near 300 K, some in PBEsol, crystals that were too anharmonic for this method or had imaginary modes came out at 0.3 to 4 times the measured value."}, "notes": ["An element's sites are numbered in the order in which the structure lists them.", "Wavevectors q are in the reciprocal axes of the conventional cell.", "The values leave out spin–orbit coupling.", "The remaining notes are on the crystal's structure and ground state.", "The gap in r²SCAN is typically 20 to 30% too narrow, by our tests.", "With spin–orbit coupling a gap in r²SCAN is usually too narrow, so it needn't be nearer the real one than the gap without."], "caution": "Some of these results are doubtful; see the notes after them.", "structure": {"cell": {"a": 7.435, "b": 11.167, "c": 11.184}, "sites": [["Rb", "4a", 0, 0, 0], ["Rb", "4e", 0, 0.25, 0.7221], ["Pt", "4c", 0.25, 0.25, 0.25], ["C", "8g", 0.25, 0.0727, 0.25], ["C", "8i", 0.2373, 0.25, 0.0733], ["N", "8g", 0.25, 0.5315, 0.25], ["N", "8i", 0.2206, 0.25, 0.9699]], "relaxed_in": "r²SCAN", "starting_structure": "a measured one from the Crystallography Open Database"}, "values": {"conductivity_W_per_m_K": null}, "ground_state": {"method": "r²SCAN", "program": "dft", "energy_above_hull_meV_per_atom": 0, "magnetic_order": "none"}, "notes_on_the_results": {"notes": ["The conductivity isn't settled, since the calculation gives its phonons a mean width of 35.8% of their frequencies, counting none as over 100%, which is too wide for the method, whose limit is 8%. That width may be the method's error, since the crystal has stiff bonds, with phonons up to 2217 cm⁻¹, and where such bonds swing, as in a molecular ion, this method can overstate four-phonon scattering. Without four-phonon scattering, whose calculated rates are unsure once they are so high, the mean width would be 6.6%. The fitted force constants give no imaginary phonon.", "The solution itself came to 0.63 W/(m K), as a mean over directions. That and the figures below may be far off, and count as no values. In our tests, crystals that were too anharmonic mostly came out at 0.4 to 0.9 times their measured conductivities, but CuI at 4 times. The force constants were fitted to the forces in 64 randomly displaced supercells, with Born charges found by perturbation theory with r²SCAN.", "By direction, the solution came to 0.20 W/(m K) along a, 0.86 along b and 0.84 along c.", "The heat capacity is 1.49 MJ/(m³ K). In displacements as large as classical thermal motion's, the cubic forces are 17% of the harmonic ones. The strongest bonds set that figure, which says little of a loosely held atom. Over all the modes, most of which carry little heat, the phonons' widths are on average 35.8% of their frequencies, and would be 6.6% without four-phonon scattering. Four-phonon collisions make 57% of the scattering of those that carry the heat.", "Half of the heat is carried by phonons below 23 cm⁻¹, and nine tenths below 92, in a spectrum that reaches 2217 and whose widest gap runs from 525 to 2169. Half is carried by free paths of over 3.4 nm, in modes that hold 0.72% of the heat capacity. Half is carried by phonons that are faster than 1.5 km/s, and half by those that live longer than 2.2 ps. These medians follow whichever modes still carry the heat, so more scattering can raise them. Those figures are of the mean over directions. In the worst one, half of the heat is carried by modes that hold 0.52% of the heat capacity, and the carriers' velocities have a median component that way of 1.0 km/s, and their lifetimes a median of 2.0 ps. In the best, those are 0.33%, 1.5 km/s and 2.1 ps.", "By frequency, in steps of 20 cm⁻¹ from zero, the shares of the heat are 37, 35, 7, 6, 7 and 3%, with 5% above 120. By branch, counted from the lowest at each wavevector, the first 6 carry 18, 33, 20, 1, 1 and 1%, and the other 60 together 26%.", "These are the 8 modes with the largest shares of the heat on this mesh of 350 wavevectors, each with its number of equivalent wavevectors, its frequency, speed and lifetime, and their joint share: branch 2 at q = (0, 1/5, 0), ×2, 9 cm⁻¹, 1.6 km/s, 34 ps, 5.6%; branch 3 at q = (0, 1/5, 0), ×2, 23 cm⁻¹, 3.6 km/s, 5.8 ps, 5.1%; branch 2 at q = (0, 0, 1/5), ×2, 9 cm⁻¹, 1.5 km/s, 33 ps, 4.9%; branch 3 at q = (0, 1/5, 1/5), ×4, 29 cm⁻¹, 3.2 km/s, 2.9 ps, 3.3%; branch 3 at q = (0, 0, 1/5), ×2, 20 cm⁻¹, 3.2 km/s, 4.8 ps, 3.2%; branch 3 at q = (1/7, 0, 0), ×2, 14 cm⁻¹, 1.9 km/s, 8.7 ps, 2.3%; branch 2 at q = (1/7, 0, 1/5), ×4, 13 cm⁻¹, 1.3 km/s, 10 ps, 2.2%; branch 2 at q = (1/7, 1/5, 0), ×4, 13 cm⁻¹, 1.5 km/s, 7.3 ps, 2.1%. The modes nearest Γ also stand for the longer waves that the mesh misses, so their shares, and those of the lowest frequencies, depend on the mesh. The four-phonon rates are sampled at random, so the lifetime and share of a mode that is scattered mostly that way can be far off.", "It would be 47% higher without four-phonon scattering, the same with one isotope of each element, and the same by relaxation times. Tunnelling between modes gives 78% of it, or 0.49 W/(m K), which is left out of the shares of the heat above. Our own correction for the longest sound waves, which phono3py's mesh samples poorly, gives 4% of the conductivity. In grains of 100 nm, whose walls scatter every phonon, it is 0.62 W/(m K), or 98% as much. That includes 0.49 W/(m K) of tunnelling, which was calculated again with the walls' scattering added to the modes' widths. Of the heat in those grains, tunnelling aside, half is carried below 24 cm⁻¹ and nine tenths below 95, and the lowest three branches carry 68%. With tunnelling, the conductivity within such a grain is 0.19 W/(m K) along a, 0.84 along b and 0.83 along c. Tunnelling isn't calculated again for the mean values without four-phonon scattering and with one isotope of each element, but is held at 0.49 W/(m K).", "By the fitted force constants, the lowest optical mode at Γ is 38 cm⁻¹, moving the atoms mostly along a, with 79% of its kinetic energy on Pt and 12% on Rb (11% on Rb1); and the lowest mode of the waves that double the cell, at q = (0, 1/2, 1/2), is 17 cm⁻¹, moving the atoms mostly along a, with 63% of its kinetic energy on Rb (48% on Rb2 and 15% on Rb1) and 27% on N (16% on N1 and 12% on N2). Under 40 cm⁻¹ the fit can be off by tens of cm⁻¹, and can hide a weak instability. A mode can be low because its atoms are heavy, so these shares needn't show which atom is held most loosely.", "At 300 K its phonons are strongly damped. Heat then also shifts their frequencies, which is left out, and can change the value by a third or more. The widths and the four-phonon share may be too high, and the conductivity too low, since the crystal has stiff bonds, with phonons up to 2217 cm⁻¹, and where such bonds swing, as in a molecular ion, this method can overstate four-phonon scattering.", "A separate calculation of its harmonic spectrum, by frozen waves, found no imaginary mode at its own wavevectors."]}, "run_times": {"this_property": ["Drawing of randomly displaced supercells: 2 s on 4 vCPUs (Intel Xeon).", "r²SCAN single point, 68 runs: from 6 s (66 atoms, 4 k-points) to 21 s (110 atoms, 4 k-points) on 16 vCPUs (AMD EPYC), summing to 14 min.", "r²SCAN DFPT permittivity and Born charges with their ground state (22 atoms, 32 k-points, further k-points of its own for the field's response): 46 s on 16 vCPUs (AMD EPYC).", "phono3py and FourPhonon, phonon Boltzmann transport with three-phonon scattering and randomly sampled four-phonon processes, after a fit of force constants to given forces (22 atoms, 350 three-phonon q-points): 3.5 min on 16 vCPUs (AMD EPYC).", "Together these used 4.8 vCPU-hours."]}}